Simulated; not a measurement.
{"material": "amorphous SiO₂/largely crystalline HfO₂ with an oxide layer of 75% W and 25% Ge", "family": "dipole layers between amorphous silica and largely crystalline hafnia", "design": {"dopant": "W", "codopant": "Ge", "share": 25}, "added_cations_1e14_per_cm2": {"Ge": 1.81, "W": 5.44}, "method": "Learned potentials made this structure. NEP89 quenched the two films, and PET-MAD relaxed them, and then, with every mass set to 25 u, melted the middle of the stack at 5000 K, held it at 3200 K for 4.5 ps, cooled it to 1400 K in 9 ps and then to 100 K, and relaxed it. r²SCAN in our DFT code at 500 eV (PAW, Γ point, dipole correction) then relaxed it for up to 12 steps, towards 0.12 eV/Å. Atoms tagged 0 stayed where the potentials put them, and those tagged 2 moved as one body. The undoped stacks' and crystalline oxides' values were calculated beforehand in our DFT code, with the same PAW files. A threshold shift is the vacuum step of a blank, which is the same stack with a layer of HfO₂, less this stack's.", "check_against_measurements": {"summary": "This method missed its check against measured shifts twice. At first, against the stack with no layer, only three of La, Al, Y, Mg and Sc had the right sign, where four were asked. The blank was brought in after that, and Ti, Ta, Sr and three lanthanides were tried, the last with Y standing in for them in the melt. Differences between layers were then 0.32 V off (root mean square), where 0.25 was allowed and predicting no change gives 0.44. Against the blank, ten of the 11 shifts were too negative, and two of the three measured as positive weren't reproduced. The most negative shift was about twice the largest reported for it, and for the four new elements with negative measured shifts, differences were no better than predicting none. So the check supports a large change's direction, and not its size. Most measured doses are unknown, and two values are inferred from abstracts. The other elements, and the gap, thickness and energy, are unchecked.", "properties": {"threshold shift": {"bar": "missed, with differences between layers 0.32 V off, where 0.25 was allowed and predicting no change gives 0.44, and two of three measured positive shifts not reproduced", "least_change_taken_as_resolved": "0.75 V"}}}, "limits": "There is no silicon channel, gate metal or fixed charge, and the layer was put at the interface by hand. The potentials have no explicit long-range electrostatics. PET-MAD's energies favour large dipoles more than r²SCAN's do, so it probably exaggerates differences between layers. The slab's free faces can set its gap. The melt's height is fixed by an assumed volume for each oxide, which the added thickness mostly repeats.", "zero_of_the_shifts": "The blank only adds HfO₂ to HfO₂, which should shift nothing, yet its vacuum step lies 0.26 ± 0.05 V from that of the stack with no layer, for an unknown cause. So the zero of these shifts is unsure by about that much, and those from the blank were mostly more negative than the measured ones.", "cells": 120, "threshold_shift_V": {"mean": -0.291, "standard_error": 0.09}, "added_thickness_angstrom": {"mean": 4.019, "standard_error": 0.027}, "slab_gap_r2SCAN_plus_HSE06_opening_eV": {"mean": 3.723, "standard_error": 0.06}, "energy_per_cation_from_crystalline_oxide_eV": {"mean": 0.219, "standard_error": 0.031}, "single_cells_shifts_V": [0.21, -0.57, 0.31, -0.87, 0.16, 0.08, -0.34, -0.93, -0.62, -1.15, -0.05, -0.44, -0.65, 0.66, -0.53, -0.25, 1.13, 0.41, -2.19, 0.18, -0.25, -0.53, -0.17, -2.16, -0.33, 0.22, -0.19, -0.13, 0.24, -1.04, 0.55, -0.42, -0.31, -1.04, -1.08, -1.39, -0.58, 0.05, 0.29, 0.56, -2.48, 0.37, -0.87, 0.23, 0.25, 1.99, -0.7, 0.12, -0.21, -0.37, 1.09, 0.76, -0.65, -0.51, -2.16, -0.45, 0.35, 0.79, 0.53, 1.34, -1.25, -1.4, -1.36, 0.79, -0.73, -1.02, -0.36, -0.83, 1.25, 0.64, -3.18, 0.37, -0.87, -1.12, 0.11, -1.17, -0.7, 0.15, -0.59, 1.14, 1.08, -1.49, 0.1, 0.33, 0.29, -2.99, -0.21, 1.13, -1.5, -1.74, -0.02, 0.1, -0.85, -3.29, -1.12, 0.86, -0.3, 0.35, -0.08, 0.59, -0.05, -1.89, 0.31, -0.42, -0.36, -0.71, 0.79, 0.46, -0.49, 0.1, -0.02, 0.26, 0.23, -0.45, 1.7, 0.21, -2.15, -2.14, 0.63, 1.77], "report": "Means over 120 cells, each ± its standard error. Learned potentials melted, quenched and relaxed them, and r²SCAN relaxed their middles further.\nLeft out: 7 because the gap was under 0.2 eV; 1 because an atom of the melt reached an outer face.\nThreshold shift from the blank: −0.29 ± 0.09 V. Single cells scatter by 0.99 V, with quartiles of −0.84, −0.21 and +0.31 V.\nThat is a dipole of −0.11 ± 0.03 D for each added cation, counted positive where the hafnia's side is positive.\nFrom the stack with no layer, the shift would be −0.03 ± 0.09 V. The check against measurements didn't settle which zero is better.\nFormal ionic charges on the same atoms, with no electronic screening, would give +0.58 ± 0.49 V from the blank.\nIn 4 of the cells, HSE06 at fixed atoms moves the shift by −0.03 ± 0.01 V. That isn't included.\nNo measured shift was compared for Ge.\nNo measured shift was compared for W.\nGe: effective coordination number 4.2, with Ge–O bonds of 1.77 Å. Of its oxygens, 29% also bind Si and 43% Hf. Its depths have a standard deviation of 2.6 Å.\nW: effective coordination number 4.4, with W–O bonds of 1.83 Å. Of its oxygens, 14% also bind Si and 53% Hf. Its depths have a standard deviation of 1.9 Å.\nAgainst the stack with no layer, Si–O–Si bridges change by +0.5 ± 0.2 a cell, and oxygens on just one Si by −0.9 ± 0.4. Against the blank, whose HfO₂ itself opens about two bridges, they change by +2.6 ± 0.2 and −5.0 ± 0.4.\nCells with an O–O bond: 1.\nThickness added to the stack with no layer: +4.02 ± 0.03 Å. The melt was held 3.74 Å taller, by an assumed 51.5 Å³ for each added cation with its oxygen, so this thickness mostly repeats an input.\nGap of the whole slab: 3.72 ± 0.06 eV, against 5.09 in the blank. It is r²SCAN's mean of 2.61 eV, plus the 1.11 eV that HSE06 adds in 4 of the cells.\nIn r²SCAN the highest filled state lies 95% on O, with 41% in the two unmelted outer layers. In r²SCAN the lowest empty state lies 57% on W, 38% on O, with 1% in the two unmelted outer layers. A state's shares are as our DFT code divides it among the atoms, and another division would give other shares.\nEnergy to take in a cation from GeO₂ (space group 136, relaxed in r²SCAN in VASP) and WO₃ (space group 14, relaxed in r²SCAN in VASP): +0.22 ± 0.03 eV. It includes what the fast quench leaves in the glass.\nr²SCAN's root mean square force on the melted atoms was 0.21 eV/Å before it relaxed them. The largest force left in a cell has a median of 0.11 eV/Å, and is at most 2.06.", "run_times": ["melt and quench of 2 cells with the learned potential PET-MAD, 64 runs (174 atoms): 2,269 to 6,109 s each on 4 vCPUs (AMD EPYC, Intel Xeon).", "r²SCAN relaxation in our DFT code, 127 runs (174 atoms): 127 to 1,361 s each on 16 vCPUs (AMD EPYC, Intel Xeon).", "HSE06 single point in our DFT code, 4 runs (174 atoms): 421 to 807 s each on 16 vCPUs (AMD EPYC, Intel Xeon)."]}